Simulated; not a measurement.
{"formula": "Sr2Ag3Ge", "space_group": "Pmm2", "property": "relaxed structure and formation energy", "method": {"name": "r²SCAN", "program": "dft", "known_error": "On alloys and other crystals with few anions or none in our tests, it missed measured formation enthalpies by 0.05 eV per atom and volumes by 1.5% on average. Its competing phases and elements may have used any of our builds. Put on one zero, their energies agreed within 0.13 meV per atom in nine of ten, but about one magnetic run in fifty ended in another state."}, "notes": ["A learned potential took the relaxation's first steps, and DFT finished it. No distortion of lower symmetry was looked for, except any that an order of spins or orbitals brings, so the crystal may be unstable against one.", "The hull is built from a list of measured and predicted phases of these elements, in the same method. Most of those were relaxed by a learned potential and then loosely by DFT, which in a few left the potential's cell as it was.", "In our tests the cohesive energies of 22 transition metals missed by 0.4 eV per atom on average, and a compound carries its elements' errors in proportion.", "The states at the Fermi level are averaged over about 0.1 eV.", "A label such as Sr1 counts that element's sites, in the structure's order.", "The formation energy is relative to fcc Sr (ferromagnetic in r²SCAN, unlike the real metal; the moments lower that metal by about 8 meV per Sr atom), fcc Ag and diamond Ge.", "Our list of phases has no other structure of this formula, so none was compared."], "structure": {"cell": {"a": 4.084, "b": 4.699, "c": 8.103}, "sites": [["Sr", "1a", 0, 0, 0], ["Sr", "1b", 0, 0.5, 0.5056], ["Ag", "1c", 0.5, 0, 0.3396], ["Ag", "1c", 0.5, 0, 0.6856], ["Ag", "1d", 0.5, 0.5, 0.1572], ["Ge", "1d", 0.5, 0.5, 0.8278]], "relaxed_in": "r²SCAN", "before_relaxation": {"source": "a calculated one from the Alexandria database", "space_group": "Pmm2", "cell": {"a": 3.96, "b": 4.77, "c": 8.315}, "sites": [["Sr", "1a", 0, 0, 0], ["Sr", "1b", 0, 0.5, 0.4981], ["Ag", "1c", 0.5, 0, 0.3377], ["Ag", "1c", 0.5, 0, 0.681], ["Ag", "1d", 0.5, 0.5, 0.1534], ["Ge", "1d", 0.5, 0.5, 0.826]]}}, "values": {"formation_energy_eV_per_atom": -0.348, "energy_above_hull_meV_per_atom": 51, "cohesive_energy_eV_per_atom": 3.03, "band_gap_eV": 0.0, "states_at_fermi_level_per_eV_per_atom": 0.38, "unenhanced_sommerfeld_coefficient_mJ_per_K2_per_mol_of_atoms": 0.89, "density_g_per_cm3": 6.1, "volume_Å3_per_atom": 25.91, "magnetic_order": "none", "dimensions_of_bonding": 3, "is_polar": true, "nearest_neighbours_Å": {"Ag–Ge": 2.62, "Ag–Ag": 2.78, "Sr–Ag": 3.26, "Sr–Ge": 3.31}, "neighbours": {"Sr1": "8 Ag (2 at 3.26, 4 at 3.36 and 2 at 3.43 Å) and 4 Ge at 3.41 Å", "Sr2": "2 Ge at 3.31 Å and 10 Ag (4 at 3.39, 4 at 3.44 and 2 at 3.48 Å)", "Ag1": "3 Ag (2 at 2.78 and 1 at 2.80 Å) and 6 Sr (4 at 3.39 and 2 at 3.43 Å)", "Ag2": "2 Ge at 2.62 Å, 1 Ag at 2.80 Å and 6 Sr (2 at 3.26 and 4 at 3.44 Å)", "Ag3": "1 Ge at 2.67 Å, 2 Ag at 2.78 Å and 6 Sr (4 at 3.36 and 2 at 3.48 Å)", "Ge": "3 Ag (2 at 2.62 and 1 at 2.67 Å) and 6 Sr (2 at 3.31 and 4 at 3.41 Å)"}, "lowest_mixture_of_other_formulas": [{"formula": "SrAg2", "space_group": "Imma", "share_of_atoms": 0.389, "formation_energy_eV_per_atom": -0.287, "structure_is_from": "the Materials Project"}, {"formula": "Sr3AgGe3", "space_group": "C2/m", "share_of_atoms": 0.389, "formation_energy_eV_per_atom": -0.635, "structure_is_from": "our own calculations"}, {"formula": "SrAg5", "space_group": "P6/mmm", "share_of_atoms": 0.222, "formation_energy_eV_per_atom": -0.181, "structure_is_from": "the Materials Project"}], "energy_above_that_mixture_meV_per_atom": 51}, "notes_on_the_results": {"notes": ["No lower state came from starting with parallel spins."]}, "run_times": {"relaxation_and_ground_state": ["The learned potential PET-MAD, first guess at the structure, which DFT may not use (6 atoms): 11 s on 4 vCPUs (AMD EPYC).", "r²SCAN single point, 5 runs (6 atoms): from 11 s (216 k-points, light settings) to 24 s (576 k-points) on 4 vCPUs, summing to 91 s.", "r²SCAN relaxation (6 atoms, 252 k-points, 6 steps): 26 s on 4 vCPUs (AMD EPYC).", "r²SCAN single point with band energies (6 atoms, 280 k-points, bands at 250 k-points): 7 s on 16 vCPUs (AMD EPYC).", "Together these used 10 vCPU-minutes."]}}